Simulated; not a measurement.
{"formula": "Ti5BSb3", "space_group": "P6_3/mcm", "property": "optical response and colour of a metal", "method": {"name": "r²SCAN", "program": "dft", "known_error": "In our tests on 21 metals, its reflectance near 633 nm missed the measured one by 4 percentage points in the median, but by 19 to 28 in copper, TiN and AuAl₂, and in an earlier test by 38 in VN."}, "notes": ["The spectrum is that of independent particles, without local fields or spin–orbit coupling. The free electrons' damping isn't calculated, but taken as 0.1 eV. The transitions between bands are smeared by 0.1 eV, and their lifetimes, which would smooth peaks and dips, are left out.", "A reflectance is a flat surface's at normal incidence, and the colour is that of its mirror reflection in daylight. They and ε are means over polarisations. The film is free-standing and has that mean ε, and the sunlight is AM1.5G. The sphere is far smaller than the wavelength, and a value for a range is a mean over photon energy.", "The lowest plasmon is taken as the first energy at which ε₁ rises through zero with an ε₂ under 2, or under 5 if that zero is sharp. The strongest peak of energy loss can lie far higher. Over 8 eV ε₁ often grazes zero, so the plasmon can be many eV wide, and another zero could have counted. Its energy hasn't been tested against measurement."], "structure": {"cell": {"a": 8.037, "c": 5.403}, "sites": [["Ti", "4d", "1/3", "2/3", 0], ["Ti", "6g", 0.2293, 0, 0.25], ["B", "2b", 0, 0, 0], ["Sb", "6g", 0.6027, 0, 0.25]], "relaxed_in": "r²SCAN", "starting_structure": "a calculated one from the Alexandria database"}, "values": {"unscreened_plasma_energy_of_free_electrons_eV": 2.18, "least_unscreened_plasma_energy_over_polarisations_eV": 2.11, "polarisation_of_plasmon_and_onset": "none, as they are those of the mean ε", "lowest_plasmon_eV": 18.25, "interband_onset_eV": null, "reflectance_percent": {"450 nm": 46, "550 nm": 48, "633 nm": 51, "650 nm": 51}, "permittivity_at_633_nm": {"ε1": 4.1, "ε2": 21}, "interband_ε2": {"0.5 eV": 75, "0.75 eV": 48, "1 eV": 36, "1.25 eV": 29, "1.5 eV": 22, "2 eV": 21, "3 eV": 15, "5 eV": 11}, "colour_CIELAB": {"L*": 75, "a*": 4, "b*": 2, "C*": 4}, "sunlight_absorbed_by_an_opaque_piece_percent": 46, "daylight_through_a_10_nm_film_percent": 26, "width_of_hyperbolic_range_eV": 0.0, "absorption_of_a_small_sphere_in_water_um2_per_um3": {"400 to 700 nm": 13, "700 to 1350 nm": 5.5}, "mean_interband_ε2_from_800_to_2500_nm": 39}, "ground_state": {"method": "r²SCAN", "program": "dft", "energy_above_hull_meV_per_atom": 2, "magnetic_order": "none"}, "notes_on_the_results": {"notes": ["The free electrons' plasma energy is 2.18 eV (2.1 across c and 2.3 along c). The mean ε₁ first rises through zero at 0.35 eV, but with an ε₂ of 103 that is too damped to count as a plasmon. The lowest zero that is sharp, or has little loss, is the plasmon at 18.25 eV.", "The mean ε₂ of the transitions between bands is already over 1 at 0.3 eV, the lowest energy that is looked at, so no onset is given. A clear window, in which it stays under 1 just above the plasmon, is looked for only where the plasmon lies under 5 eV.", "At 633 nm, depending on the polarisation, it reflects 49% across c and 55% along c, a contrast of 5 points by the unrounded values.", "The absorption of a small sphere of it in water has no strong, clear peak between 0.5 and 5 eV, but rises to 45 μm² per μm³ by 5 eV. The sphere's plasmon needs ε₁ near −3.5 and a small ε₂.", "From 3.59 eV to 5.38 eV, ε₁ is negative for one polarisation and positive for another, and that is the widest of several such stretches. But to count as hyperbolic it has to be larger in size than ε₂ in both, and no such range is 0.05 eV wide. Within that stretch it comes nearest at 4.48 eV, where ε is 1.9 + 11i across c and −1.8 + 11i along c."]}, "run_times": {"this_property": ["r²SCAN single point with independent-particle optics (18 atoms, 288 k-points, 249 bands, k·p interpolation between the k-points): 3.5 min on 4 vCPUs (AMD EPYC)."]}}